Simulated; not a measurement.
{"material": "amorphous Hf₃₇Zr₃₃Sr₃₀ oxynitride with 41% N", "family": "amorphous high-κ oxides", "design": {"base": "Hf", "second": "Sr", "second_percent": 30, "third": "Zr", "third_percent": 33, "fourth": null, "fourth_percent": 0, "nitrogen": 41}, "nominal_atomic_percent": {"Hf": 15.35, "N": 23.99, "O": 34.53, "Sr": 12.44, "Zr": 13.69}, "method": "One cell of this glass, which learned potentials quenched from the melt and DFT then relaxed. One cell's values scatter about the glass's. Springs kept the hot anions from pairing. So fast a quench leaves more disorder than a real glass has, and the composition may really crystallise or unmix. VASP then calculated the cells in r²SCAN+rVV10 at one k-point, without spin. A cell counts as relaxed if no force is over 0.15 eV/Å. A learned potential proposes how the ions follow a strain or a field, and directions in which it slides are pinned. That can leave one cell's modulus a fifth too high. The moduli are Voigt's averages, an upper bound. Neighbours are counted within 1.32 times the cation's usual distance to its three nearest anions, and their means are over the cations. The mean bond length averages each kind of bond's median. The formation energy is from the elements' crystals and molecules, whose runs had their own cutoff and k-meshes, with no correction. The electrons' responses are plain r²SCAN's. The spectrum is of independent electrons on a finer mesh, with the empty bands raised by HSE06's shift. Tauc's line is fitted where α is 30,000 to 200,000 per cm, and no gap is given where it ends well below the cells' lowest transitions. The index is at 633 nm, from ε∞ in a finite field, with that spectrum's dispersion.", "check_against_measurements": {"summary": "Against measurements on dense films and bulk glasses of oxides and oxynitrides, this method's mean error, and its root-mean-square error in a change, were: density 1% low and 5% (45 cases); Young's modulus 18% low and 21% (29 cases); index 1% high and 3% (34 cases); dielectric constant κ 3% low and 37% (76 cases); Tauc gap 13% low and 23% (31 cases, and 1 with no value). Over amorphous materials of all sorts, they were 1% high and 2% for 50 bond lengths, and 1% high and 13% for 53 coordination numbers. No formation energy or thermal conductivity was compared.", "properties": {"density": {"bar": "met", "least_change_taken_as_resolved": "12%"}, "Young's modulus": {"bar": "missed, with an error in a change of 21% (23% among films), against a bar of 11% and 64% for predicting no change", "least_change_taken_as_resolved": "26%"}, "refractive index": {"bar": "missed, with an error in a change of 4.1% among films, against a bar of 3.5% and 19% for predicting no change", "least_change_taken_as_resolved": "7%"}, "dielectric constant κ": {"bar": "missed, with an error in a change of 37% (45% among films), against a bar of 15% and 90% for predicting no change", "least_change_taken_as_resolved": "57%"}, "Tauc gap": {"bar": "missed, with an error in a change of 23%, against a bar of 9% and 39% for predicting no change", "least_change_taken_as_resolved": "26%"}, "mean bond length": {"bar": "missed, with an error in a change of 2.7% among films, against a bar of 2% and 22% for predicting no change", "least_change_taken_as_resolved": "4%"}, "mean coordination number": {"bar": "missed, with an error in a change of 13% (15% among films), against a bar of 10% and 69% for predicting no change", "least_change_taken_as_resolved": "17%"}}}, "known_limit": "In the comparison with measurements, five of nine films with much La or Zr had a calculated κ of 1.6 to 1.8 times the measured one, though two of LaLuO₃ had a third too little. So a rise in κ that comes from adding either may not be real.", "atoms_in_the_cell": {"Hf": 15, "N": 24, "O": 35, "Sr": 13, "Zr": 14}, "density_g_per_cm3": 6.349, "youngs_modulus_gpa": 79.324, "mean_coordination": 5.619, "mean_bond_length_angstrom": 2.285, "formation_energy_ev_per_atom": -2.703, "bulk_modulus_gpa": 61.934, "shear_modulus_gpa": 30.828, "failures": [], "structure_from_the_learned_potential": {"cubic_cell_side_angstrom": 11.617, "positions_angstrom": {"Hf": [[11.405, 3.995, 0.567], [1.036, 4.357, 6.307], [9.654, 6.165, 7.265], [11.107, 1.816, 3.729], [2.571, 1.246, 4.524], [5.79, 5.468, 9.923], [3.415, 9.002, 6.061], [11.075, 7.136, 1.754], [8.835, 0.517, 6.024], [8.351, 8.331, 10.472], [5.096, 11.563, 7.196], [6.806, 10.121, 4.876], [0.449, 7.315, 5.541], [2.161, 3.328, 10.22], [7.689, 2.52, 0.528]], "N": [[2.734, 3.183, 5.133], [8.899, 10.427, 4.643], [7.144, 8.183, 4.291], [4.815, 7.074, 9.346], [3.561, 0.467, 2.777], [3.416, 9.52, 10.881], [9.972, 6.871, 11.604], [1.799, 2.674, 8.318], [4.172, 9.749, 7.846], [7.014, 11.479, 6.555], [9.43, 3.85, 11.493], [4.774, 10.402, 5.243], [8.984, 9.205, 2.175], [3.476, 5.028, 2.935], [6.504, 10.583, 2.853], [4.178, 4.029, 10.029], [0.095, 5.983, 7.135], [0.693, 5.567, 1.722], [0.947, 2.415, 0.137], [1.411, 5.665, 4.779], [7.194, 2.791, 10.079], [0.895, 4.917, 10.492], [7.47, 3.991, 1.926], [5.136, 1.968, 7.916]], "O": [[6.773, 9.121, 0.048], [8.884, 2.202, 7.317], [3.363, 1.437, 11.003], [9.283, 6.356, 2.657], [9.452, 9.9, 10.354], [9.98, 11.209, 7.276], [8.303, 0.653, 0.9], [1.31, 11.098, 0.856], [1.524, 2.198, 2.881], [3.032, 4.904, 7.014], [10.046, 1.516, 9.656], [6.913, 5.307, 8.367], [4.741, 8.587, 2.114], [7.114, 8.882, 8.974], [3.24, 0.761, 6.448], [0.714, 10.755, 9.721], [10.881, 3.435, 2.569], [2.603, 9.26, 4.13], [5.474, 4.293, 5.08], [0.741, 0.508, 4.78], [5.524, 11.496, 9.569], [1.502, 8.565, 6.665], [9.472, 7.428, 8.853], [8.388, 5.435, 5.996], [10.091, 7.841, 6.041], [11.305, 7.971, 3.713], [0.956, 8.408, 1.205], [5.73, 2.007, 0.588], [11.344, 3.108, 5.446], [10.68, 0.299, 2.439], [0.737, 7.86, 9.827], [9.147, 1.643, 4.294], [7.093, 6.337, 11.299], [4.209, 7.218, 5.847], [9.984, 4.837, 8.766]], "Sr": [[11.408, 1.425, 7.628], [6.426, 7.191, 6.98], [0.606, 10.136, 3.066], [2.775, 11.591, 9.12], [2.531, 6.602, 8.649], [6.903, 3.499, 6.843], [3.04, 6.971, 1.334], [5.23, 3.256, 2.737], [11.002, 9.321, 8.234], [8.964, 4.28, 3.988], [10.726, 0.235, 11.464], [5.474, 11.248, 0.468], [8.041, 11.45, 9.097]], "Zr": [[3.465, 2.838, 7.17], [5.23, 2.18, 10.029], [8.756, 11.167, 2.631], [1.592, 4.366, 3.156], [11.065, 6.288, 9.981], [8.455, 5.476, 0.89], [4.195, 10.191, 3.292], [6.809, 8.677, 2.104], [3.804, 5.304, 5.01], [9.18, 8.348, 4.14], [1.463, 9.428, 11.08], [9.084, 3.16, 9.405], [5.064, 9.059, 9.622], [2.257, 1.155, 1.113]]}}, "structure_relaxed_by_dft": {"cubic_cell_side_angstrom": 11.614, "positions_angstrom": {"Hf": [[11.403, 4.0, 0.568], [1.037, 4.346, 6.391], [9.648, 6.16, 7.274], [11.097, 1.821, 3.729], [2.547, 1.232, 4.535], [5.784, 5.482, 9.939], [3.413, 9.002, 6.039], [11.047, 7.16, 1.759], [8.854, 0.526, 6.019], [8.356, 8.311, 10.479], [5.115, 11.574, 7.217], [6.802, 10.147, 4.871], [0.458, 7.316, 5.542], [2.172, 3.343, 10.213], [7.682, 2.492, 0.515]], "N": [[2.735, 3.166, 5.129], [8.91, 10.432, 4.647], [7.138, 8.206, 4.3], [4.811, 7.074, 9.344], [3.566, 0.489, 2.782], [3.433, 9.564, 10.862], [9.962, 6.875, 11.592], [1.772, 2.76, 8.282], [4.181, 9.718, 7.828], [7.016, 11.541, 6.528], [9.424, 3.813, 11.502], [4.774, 10.413, 5.243], [9.02, 9.191, 2.167], [3.451, 5.004, 2.922], [6.512, 10.591, 2.853], [4.194, 4.04, 10.056], [0.106, 6.005, 7.164], [0.67, 5.587, 1.748], [0.96, 2.438, 0.144], [1.431, 5.651, 4.822], [7.216, 2.736, 10.069], [0.889, 4.919, 10.509], [7.426, 3.984, 1.909], [5.135, 1.975, 7.916]], "O": [[6.8, 9.122, 0.052], [8.932, 2.21, 7.329], [3.349, 1.445, 10.965], [9.257, 6.332, 2.636], [9.476, 9.875, 10.356], [9.945, 11.193, 7.317], [8.317, 0.631, 0.864], [1.3, 11.11, 0.85], [1.502, 2.174, 2.904], [3.049, 4.92, 7.005], [10.089, 1.496, 9.654], [6.894, 5.286, 8.373], [4.754, 8.59, 2.101], [7.127, 8.887, 8.966], [3.233, 0.759, 6.467], [0.723, 10.764, 9.705], [10.88, 3.448, 2.569], [2.6, 9.264, 4.107], [5.45, 4.26, 5.108], [0.705, 0.5, 4.811], [5.522, 11.481, 9.513], [1.506, 8.57, 6.669], [9.456, 7.42, 8.853], [8.367, 5.449, 6.0], [10.095, 7.829, 6.056], [11.298, 7.966, 3.72], [0.939, 8.426, 1.203], [5.73, 1.96, 0.578], [11.379, 3.115, 5.444], [10.672, 0.31, 2.435], [0.757, 7.868, 9.831], [9.129, 1.67, 4.292], [7.096, 6.354, 11.297], [4.201, 7.214, 5.832], [9.988, 4.828, 8.768]], "Sr": [[11.443, 1.364, 7.643], [6.412, 7.163, 6.955], [0.601, 10.145, 3.059], [2.778, 11.58, 9.09], [2.538, 6.681, 8.591], [6.925, 3.478, 6.843], [3.002, 6.949, 1.364], [5.203, 3.201, 2.75], [10.992, 9.309, 8.238], [8.91, 4.281, 3.978], [10.721, 0.209, 11.466], [5.438, 11.209, 0.438], [8.063, 11.434, 9.109]], "Zr": [[3.477, 2.854, 7.141], [5.234, 2.198, 10.031], [8.76, 11.149, 2.611], [1.541, 4.371, 3.184], [11.078, 6.29, 9.973], [8.446, 5.448, 0.885], [4.204, 10.204, 3.282], [6.813, 8.66, 2.106], [3.787, 5.305, 4.991], [9.183, 8.376, 4.164], [1.474, 9.44, 11.075], [9.109, 3.133, 9.395], [5.077, 9.061, 9.592], [2.261, 1.166, 1.108]]}}, "run_times": ["melt and quench on the learned potential PET-MAD-S 1.6 (with VASP's single points, to correct its pressure), 6 runs (99 to 101 atoms): 7,509 to 7,868 s each on 4 vCPUs (AMD EPYC).", "r²SCAN+rVV10 relaxation in VASP, 6 runs (99 to 101 atoms): 361 to 1,408 s each on 16 vCPUs (AMD EPYC, Intel Xeon).", "r²SCAN response to a field in VASP, 4 runs (99 to 101 atoms): 1,350 to 3,814 s each on 16 vCPUs (AMD EPYC, Intel Xeon).", "r²SCAN+rVV10 force constants in VASP, 4 runs (99 to 101 atoms): 621 to 1,172 s each on 16 vCPUs (AMD EPYC).", "r²SCAN+rVV10 elastic constants in VASP, 6 runs (99 to 101 atoms): 990 to 2,969 s each on 16 vCPUs (AMD EPYC).", "HSE06 levels in VASP, 4 runs (99 to 101 atoms): 316 to 431 s each on 16 vCPUs (AMD EPYC).", "r²SCAN optical spectrum in VASP, 4 runs (99 to 101 atoms): 669 to 1,038 s each on 16 vCPUs (AMD EPYC, Intel Xeon)."]}